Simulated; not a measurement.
{"formula": "Mn4OF6", "space_group": "P6_3mc", "property": "magnetic ground state among collinear orders", "method": {"name": "r²SCAN+U (U = 1.7 eV on Mn)", "program": "dft", "known_error": "On oxides and halides with a U in our tests, it told rightly whether a magnet has a net moment or is an antiferromagnet in 158 of 184, missed measured ordered moments by 0.3 μB on average, and gave an order to 10 of 11 that really have none. Its competing phases and elements may have used any of our builds. Put on one zero, their energies agreed within 0.13 meV per atom in nine of ten, but about one magnetic run in fifty ended in another state."}, "notes": ["The moments are spins alone, and a site's is that within a sphere whose radius is about 0.4 of its atom's shortest bond.", "A label such as Mn1 counts that element's sites, in the structure's order.", "In our tests on five chlorides and bromides, the gap in r²SCAN with a U was up to 1.5 eV too narrow. We have tested no fluoride, whose gap may be several eV too narrow."], "caution": "Some of these results are doubtful; see the notes after them.", "structure": {"cell": {"a": 7.32, "c": 5.52}, "sites": [["Mn", "2b", "1/3", "2/3", 0], ["Mn", "6c", 0.1842, 0.8158, 0.4785], ["O", "2b", "1/3", "2/3", 0.3526], ["F", "6c", 0.1295, 0.8705, 0.0861], ["F", "6c", 0.4591, 0.5409, 0.7552]], "relaxed_in": "r²SCAN+U (U = 1.7 eV on Mn)", "starting_structure": "a calculated one from the Alexandria database"}, "values": {"magnetic_order": "antiferromagnetic", "kind_of_order_is_decided_in_this_method": true, "net_moment_μB_per_formula_unit": 0.0, "site_moments_μB": {"Mn1": [4.01, -4.01], "Mn2": [4.13, -4.13], "F1": [0.07, -0.07, 0.0]}, "list_of_orders": [{"order": "the ground state's order (spins opposed in 2/3 of the Mn1–Mn2 pairs at 3.27 Å, 2/3 at 3.43 Å, 1/3 of the Mn2–Mn2 pairs at 3.62 Å, 2/3 at 4.05 Å and all at 4.89 Å)", "energy_meV_per_magnetic_atom": -27}, {"order": "spins opposed in 2/3 of the Mn1–Mn2 pairs at 3.27 Å, 2/3 at 3.43 Å, 2/3 of the Mn2–Mn2 pairs at 3.62 Å, 2/3 at 4.05 Å and 2/3 at 4.89 Å", "energy_meV_per_magnetic_atom": -25}, {"order": "spins opposed in all of the Mn1–Mn2 pairs at 3.27 Å, all at 3.43 Å, all of the Mn2–Mn2 pairs at 3.62 Å, none at 4.05 Å and all at 4.89 Å", "energy_meV_per_magnetic_atom": -25}, {"order": "parallel spins", "energy_meV_per_magnetic_atom": 0}]}, "ground_state": {"method": "r²SCAN+U", "program": "dft", "energy_above_hull_meV_per_atom": 53}, "notes_on_the_results": {"notes": ["By their coarse meshes of k-points, the list's energies can be several meV off.", "Another structure of this formula, one from the Materials Project in space group P4_2/nmc, lies 49 meV per atom below the crystal.", "Spins are opposed in 2/3 of the Mn1–Mn2 pairs at 3.25 Å and in 2/3 of the Mn2–Mn2 pairs at 3.28 Å.", "This is the lowest state found from 33 collinear starts. The list's distances and energies, per Mn, are from rougher runs with fewer k-points, on the structure relaxed from parallel spins. With the two compared states relaxed and with the full k-points, this state lies 28 meV per Mn below parallel spins. The list leaves out further states, from −24 up.", "In its magnetic order, a distortion strains the crystal by up to 0.3% and shifts atoms by up to 0.01 Å, which is averaged out in the structure that is given."]}}